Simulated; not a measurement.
{"formula": "URh3B", "space_group": "Pm-3m", "property": "plasma frequency and Fermi velocity", "method": {"name": "r²SCAN", "program": "The DFT code and BoltzTraP2 26.3.1", "known_error": "In our tests on 28 metals, its plasma frequencies missed the measured ones by 13% in the median and were mostly too high, most of all in the magnets Fe and FeSn, at 1.7 and 2.6 times the measured."}, "notes": ["BoltzTraP2 interpolated the bands from 110 irreducible k-points. The sums over the Fermi surface are at 300 K, without spin–orbit coupling. The plasma frequency is Drude's, unscreened. All electrons are taken to have one mean free path λ, which isn't calculated. Correlations that make electrons heavier are left out.", "In reality an actinide's 5f bands are much changed by spin–orbit coupling and by correlation, which are left out, so these figures are only a rough guide wherever those bands reach the Fermi level.", "These are the figures of the magnetic order that is given, and can change much with that order.", "The remaining notes are on the crystal's structure and ground state.", "A partly filled 5f shell has several states in r²SCAN, and a calculation can end in one that is up to 0.1 eV per atom above the lowest, with another gap and another ranking of the magnetic orders. In our tests, r²SCAN's volumes for metals with moments on uranium ran from 4% too small to 7% too large.", "DFT can miss strong correlation in the 5f bands of uranium, so the real states at the Fermi level may be quite different.", "r²SCAN can give a metal moments that are too large, or that the real one lacks, and can choose the wrong order."], "caution": "The crystal's structure or ground state is in some doubt; see the notes after the results.", "values": {"plasma_frequency_eV": 2.72, "rms_fermi_velocity_1e5_m_per_s": 2.34, "resistivity_times_mean_free_path_1e-16_ohm_m2": 19.7, "spin_polarisation_of_current_percent": 10}, "structure": {"cell": {"a": 4.206}, "sites": [["U", "1a", 0, 0, 0], ["Rh", "3c", 0, 0.5, 0.5], ["B", "1b", 0.5, 0.5, 0.5]], "relaxed_in": "r²SCAN", "starting_structure": "a calculated one from the Materials Project"}, "ground_state": {"method": "r²SCAN", "program": "dft", "energy_above_hull_meV_per_atom": 12, "magnetic_order": "ferromagnetic"}, "notes_on_the_results": {"notes": ["The mean plasma frequency is 2.02 eV for the majority spin and 1.82 eV for the minority spin, which add in squares. In these sums the two spins have 0.75 and 0.02 states per eV and atom, with root-mean-square velocities of 1.76 and 9.67 × 10⁵ m/s. With one relaxation time, the current's spin polarisation is 10%, in favour of the majority spin.", "The remaining notes are on the crystal's structure and ground state.", "The ground state's moments on uranium are the spins alone, without the orbital moments that spin–orbit coupling brings. The real moments on uranium, and their order, may be quite different, and in many such metals they vanish."]}, "run_times": {"this_property": ["r²SCAN single point with band energies, 2 runs (5 atoms, 1,372 k-points, spin-polarised): 23 s (bands at 56 k-points) and 26 s (bands at 110 k-points) on 4 vCPUs (AMD EPYC).", "r²SCAN single point with band energies (5 atoms, 1,372 k-points, bands at 320 k-points, spin-polarised): 22 s on 16 vCPUs (Intel Xeon).", "BoltzTraP2, band interpolation and Boltzmann transport, 2 runs (5 atoms): 9 s (11 bands, 56 irreducible k-points) and 14 s (15 bands, 110 irreducible k-points) on 4 vCPUs (Intel Xeon).", "Together these used 11 vCPU-minutes."]}}